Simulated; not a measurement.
{"formula": "Pr5C2Br8", "space_group": "P-1", "property": "refractive index and optical absorption", "method": {"name": "r²SCAN+rVV10 by independent particles, moved to HSE06's gap, without excitons, local fields, phonons or spin–orbit coupling", "program": "our DFT code", "known_error": "We have no test with 4f electrons held in the core, and in our tests on 54 other crystals with direct gaps over 1.2 eV, it missed the refractive index measured below the gap by 3% on average."}, "notes": ["Local fields, which are strong in a molecule or a molecular ion, would lower the index most along its bonds, and can halve the birefringence. The 4f electrons of Pr are held in the core, so every transition from or to them is missing, and the real crystal can absorb light below these onsets.", "The onsets share the error of HSE06's gap. In our tests on six semiconductors with 4f electrons in the core, HSE06's gap was narrower than the measured one, mostly an edge of absorption, by 0.35 eV on average and by up to 0.6.", "Coordinates of k are in the reciprocal axes of the conventional cell.", "The remaining notes are on the crystal's structure and ground state.", "Pr is calculated as trivalent, with its 4f electrons held in the core, so their moment and levels are left out. Its PAW file is pslibrary's, regenerated with an added f projector that was set by agreement with VASP."], "caution": "Some of these results are doubtful; see the notes after them.", "values": {"refractive_index_at_long_wavelengths": 2.72, "electronic_permittivity": 7.48, "refractive_index_at_589_nm": 2.22, "refractive_index_at_589_nm_by_polarisation": {"at 37° from b": 0.87, "at 30° from a": 2.81, "at 28° from c": 2.97}, "birefringence_at_long_wavelengths": 0.593, "birefringence_at_589_nm": 2.103, "abbe_number": null, "onset_of_direct_absorption_at_1_per_μm_eV": 0.89, "onset_above_band_gap_eV": 0.18, "onset_of_direct_absorption_at_10_per_μm_eV": 1.11, "direct_absorption_at_589_nm_per_μm": 15, "efficiency_of_an_ideal_solar_cell_0.5_μm_thick_by_direct_absorption_percent": 20.5}, "structure": {"cell": {"a": 9.139, "b": 12.229, "c": 16.758, "alpha": 100.19, "beta": 89.89, "gamma": 95.75}, "sites": [["Pr", "2i", 0.0528, 0.242, 0.2546], ["Pr", "2i", 0.0851, 0.9333, 0.115], ["Pr", "2i", 0.1199, 0.1489, 0.4671], ["Pr", "2i", 0.1626, 0.014, 0.6987], ["Pr", "2i", 0.182, 0.8693, 0.3232], ["Pr", "2i", 0.2431, 0.498, 0.1967], ["Pr", "2i", 0.3255, 0.2309, 0.0544], ["Pr", "2i", 0.3368, 0.435, 0.4095], ["Pr", "2i", 0.3737, 0.1299, 0.2736], ["Pr", "2i", 0.41, 0.6124, 0.7767], ["C", "2i", 0.1011, 0.0233, 0.2486], ["C", "2i", 0.1082, 0.0723, 0.3307], ["C", "2i", 0.3201, 0.2968, 0.1933], ["C", "2i", 0.3245, 0.3466, 0.2756], ["Br", "2i", 0.007, 0.8522, 0.9291], ["Br", "2i", 0.0176, 0.3582, 0.4322], ["Br", "2i", 0.0729, 0.5486, 0.7822], ["Br", "2i", 0.1238, 0.2329, 0.6561], ["Br", "2i", 0.1613, 0.7259, 0.1589], ["Br", "2i", 0.2048, 0.9311, 0.5129], ["Br", "2i", 0.2087, 0.429, 0.0192], ["Br", "2i", 0.2363, 0.1237, 0.8695], ["Br", "2i", 0.2487, 0.6433, 0.3678], ["Br", "2i", 0.2854, 0.8113, 0.7306], ["Br", "2i", 0.3435, 0.5005, 0.6007], ["Br", "2i", 0.3614, 0.7073, 0.9491], ["Br", "2i", 0.4004, 0.0084, 0.0955], ["Br", "2i", 0.4366, 0.2237, 0.4572], ["Br", "2i", 0.457, 0.3975, 0.815], ["Br", "2i", 0.4997, 0.9238, 0.3196]], "relaxed_in": "r²SCAN+rVV10", "starting_structure": "a calculated one from the Materials Project"}, "ground_state": {"method": "r²SCAN+rVV10", "program": "our DFT code", "energy_above_hull_meV_per_atom": 0, "magnetic_order_without_4f_moments": "none"}, "notes_on_the_results": {"notes": ["Every transition is moved up by 0.24 eV, which makes the least direct gap 0.89 eV, as in HSE06. The band gap in HSE06 is 0.71 eV, and without phonons nothing is absorbed between the two.", "The transition across r²SCAN+rVV10's least direct gap, at the zone-boundary point k = (0.5, 0, 0), is weak: its Kane energy 2|p|²/m is 0.11 eV, as a mean over polarisations. The first transition at that point whose mean Kane energy is 1 eV or more lies 1.05 eV higher.", "Some polarisation reaches 1 per μm at 0.89 eV, and at 1.15 eV all of them do, a spread of 0.26 eV. The first polarisation lies at 29° from c and the last at 30° from a, 69° apart.", "Up to 8 eV, the mean ε₂, smoothed by 0.1 eV, has peaks of 6.8 at 1.2 eV, 3.1 at 2.0 eV, 7.5 at 3.0 eV and 5.8 at 7.7 eV.", "Light of 589 nm lies above the direct gap, so the index there is the real part of a complex one, which we haven't tested and which can change fast with the wavelength. The mean index rises by 0.0874 from 656 to 486 nm, for an Abbe number of 13.9, which doesn't count, since the crystal absorbs at or near those wavelengths.", "The mean indices, the absorption, its onsets and the efficiency are from n and k averaged over the three principal polarisations, whose permittivities are the eigenvalues of the complex tensor. The electronic permittivity is the mean of those eigenvalues in the static limit, and so needn't be the mean index squared. At 589 nm the three polarisations have indices of 0.87, 2.85 and 2.95, and coefficients 4πk/λ of 18, 23 and 3.6 per μm. The principal polarisations aren't all linear here, so their indices differ from those of linear ones, which give the birefringence. The onsets that are given for single polarisations are for linear ones, which needn't be these. Where the polarisations differ much, a real film or powder can be far from their mean, depending on its grains' size and orientation. Strong transitions at lower photon energies push at least one polarisation's ε₁ near or below zero there. Local fields and those transitions' lifetimes would move and weaken that resonance, so the values at this wavelength are only rough.", "Sunlight (AM1.5G) offers 60.2 mA/cm² above the band gap of 0.71 eV, of which a film 500 nm thick on a mirror, with no reflection at its front, absorbs 51.8 by direct transitions. With only the radiative loss of a perfect absorber with that gap, a film's efficiency would be 20.5%.", "The remaining notes are on the crystal's structure and ground state.", "In r²SCAN+rVV10, a gap as narrow as this crystal's is often half the real one, or less."]}, "run_times": {"this_property": ["Our DFT code, HSE06 single point with band energies (60 atoms, 4 k-points, bands at 6 k-points): 83 min on 32 vCPUs (AMD EPYC).", "Our DFT code, r²SCAN+rVV10 single point with independent-particle optics (60 atoms, 24 k-points, 12-point k-mesh for the optics, 656 bands, k·p interpolation between the k-points): 13 s on one H100 GPU.", "Our DFT code, r²SCAN+rVV10 single point with independent-particle optics (60 atoms, 24 k-points, 1 k-point for the optics, 194 empty bands): 3.2 min on 16 vCPUs (AMD EPYC).", "Together these used 45 vCPU-hours and 13 s of an H100."]}}